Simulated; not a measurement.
{"formula": "YAuIn2", "space_group": "I4/mmm", "property": "relaxed structure and formation energy", "method": {"name": "r²SCAN", "program": "dft", "known_error": "On alloys and other crystals with few anions or none in our tests, it missed measured formation enthalpies by 0.05 eV per atom and volumes by 1.5% on average. Its competing phases and elements may have used any of our builds. Put on one zero, their energies agreed within 0.13 meV per atom in nine of ten, but about one magnetic run in fifty ended in another state."}, "notes": ["A learned potential took the relaxation's first steps, and DFT finished it. No distortion of lower symmetry was looked for, except any that an order of spins or orbitals brings, so the crystal may be unstable against one.", "The values with spin–orbit coupling rest on a further run, with no atom moved. All the others leave it out.", "The hull is built from a list of measured and predicted phases of these elements, in the same method. Most of those were relaxed by a learned potential and then loosely by DFT, which in a few left the potential's cell as it was.", "In our tests the cohesive energies of 22 transition metals missed by 0.4 eV per atom on average, and a compound carries its elements' errors in proportion.", "The states at the Fermi level are averaged over about 0.1 eV.", "A label such as In1 counts that element's sites, in the structure's order.", "The formation energy is relative to hcp Y (ferromagnetic in r²SCAN, unlike the real metal; the moments lower that metal by about 40 meV per Y atom), fcc Au and tetragonal In.", "Our list of phases has no other structure of this formula, so none was compared."], "values": {"formation_energy_eV_per_atom": -0.644, "energy_above_hull_meV_per_atom": 34, "cohesive_energy_eV_per_atom": 3.73, "band_gap_eV": 0.0, "states_at_fermi_level_per_eV_per_atom": 0.33, "unenhanced_sommerfeld_coefficient_mJ_per_K2_per_mol_of_atoms": 0.78, "density_g_per_cm3": 9.31, "volume_Å3_per_atom": 23.0, "magnetic_order": "none", "formation_energy_with_spin_orbit_eV_per_atom": -0.65, "band_gap_with_spin_orbit_eV": 0.0, "states_at_fermi_level_with_spin_orbit_per_eV_per_atom": 0.34, "dimensions_of_bonding": 3, "is_polar": false, "nearest_neighbours_Å": {"Au–In": 2.93, "Y–Au": 3.04, "Y–In": 3.24}, "neighbours": {"Y": "4 Au at 3.04 Å and 8 In (4 at 3.24 and 4 at 3.34 Å)", "Au": "4 In at 2.93 Å, 4 Y at 3.04 Å and 4 Au at 3.33 Å [distorted cuboctahedron]", "In1": "4 Y at 3.24 Å and 8 In (4 at 3.33 and 4 at 3.36 Å) [cuboctahedron]", "In2": "4 Au at 2.93 Å, 4 Y at 3.34 Å and 4 In at 3.36 Å"}, "lowest_mixture_of_other_formulas": [{"formula": "YAuIn", "space_group": "P-62m", "share_of_atoms": 0.562, "formation_energy_eV_per_atom": -0.868, "structure_is_from": "the Materials Project"}, {"formula": "YIn3", "space_group": "Pm-3m", "share_of_atoms": 0.25, "formation_energy_eV_per_atom": -0.528, "structure_is_from": "the Materials Project"}, {"formula": "AuIn2", "space_group": "Fm-3m", "share_of_atoms": 0.188, "formation_energy_eV_per_atom": -0.312, "structure_is_from": "the Materials Project"}], "energy_above_that_mixture_meV_per_atom": 34}, "structure": {"cell": {"a": 4.711, "c": 16.577}, "sites": [["Y", "4e", 0, 0, 0.134], ["Au", "4d", 0, 0.5, 0.25], ["In", "4c", 0, 0.5, 0], ["In", "4e", 0, 0, 0.3556]], "relaxed_in": "r²SCAN", "before_relaxation": {"source": "a calculated one from the Alexandria database", "space_group": "I4/mmm", "cell": {"a": 4.748, "c": 16.66}, "sites": [["Y", "4e", 0, 0, 0.1336], ["Au", "4d", 0, 0.5, 0.25], ["In", "4c", 0, 0.5, 0], ["In", "4e", 0, 0, 0.3564]]}}, "notes_on_the_results": {"notes": ["The relaxed crystal is itself among the listed phases, one from Alexandria.", "No lower state came from starting with parallel spins."]}, "run_times": {"relaxation_and_ground_state": ["The learned potential PET-MAD, first guess at the structure, which DFT may not use (8 atoms): 15 s on 4 vCPUs (AMD EPYC).", "r²SCAN single point, 5 runs (8 atoms): from 7 s (243 k-points, spin-polarised, light settings) to 12 s (512 k-points) on 4 vCPUs (Intel Xeon 6975P-C), summing to 46 s.", "r²SCAN relaxation, 2 runs (8 atoms): 13 s (243 k-points, 6 steps) and 31 s (512 k-points, 4 steps) on 4 vCPUs (Intel Xeon).", "r²SCAN single point with band energies (8 atoms, 243 k-points, bands at 127 k-points): 10 s on 4 vCPUs (AMD EPYC 9R45).", "r²SCAN single point with density of states (8 atoms, 147 k-points, 1,176-point k-mesh for the density of states): 28 s on 4 vCPUs (Intel Xeon Platinum 8488C).", "r²SCAN+SOC single point with density of states (8 atoms, 147 k-points, 1,176-point k-mesh for the density of states): 69 s on 4 vCPUs (Intel Xeon 6975P-C).", "Together these used 14 vCPU-minutes."]}}